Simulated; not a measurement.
{"formula": "Pr2NiGa12", "space_group": "P4/nbm", "property": "relaxed structure and formation energy", "method": {"name": "r²SCAN", "program": "our DFT code", "known_error": "On compounds of trivalent lanthanides with 4f in the core in our tests, it missed measured volumes by 1.5% and five formation enthalpies by 0.1 eV per atom on average. Its competing phases and elements may have used any of our builds. Put on one zero, their energies agreed within 0.13 meV per atom in nine of ten, but about one magnetic run in fifty ended in another state."}, "notes": ["A learned potential took the relaxation's first steps, and DFT finished it. No distortion of lower symmetry was looked for, except any that an order of spins or orbitals brings, so the crystal may be unstable against one.", "The hull is built from a list of measured and predicted phases of these elements, in the same method. Most of those were relaxed by a learned potential and then loosely by DFT, which in a few left the potential's cell as it was.", "The states at the Fermi level are averaged over about 0.1 eV.", "A label such as Ga1 counts that element's sites, in the structure's order.", "The formation energy is relative to double hcp Pr, ferromagnetic fcc Ni and α-Ga.", "Our list of phases has no other structure of this formula, so none was compared.", "Pr is calculated as trivalent, with its 4f electrons held in the core, so their moment and levels are left out. Its PAW file is pslibrary's, regenerated with an added f projector that was set by agreement with VASP.", "Holding 4f in the core leaves false steps in formation energy from one lanthanide to the next. The energy above the hull mostly cancels these steps. A frozen 4f shell overstates the lanthanides' contraction."], "values": {"formation_energy_eV_per_atom": -0.446, "energy_above_hull_meV_per_atom": 0, "band_gap_eV": 0.0, "states_at_fermi_level_per_eV_per_atom": 0.23, "unenhanced_sommerfeld_coefficient_mJ_per_K2_per_mol_of_atoms": 0.55, "density_g_per_cm3": 7.0, "volume_Å3_per_atom": 18.61, "magnetic_order_without_4f_moments": "none", "dimensions_of_bonding": 3, "is_polar": false, "nearest_neighbours_Å": {"Ga–Ga": 2.45, "Ni–Ga": 2.48, "Pr–Ga": 3.16}, "neighbours": {"Pr": "14 Ga at 3.16 to 3.37 Å", "Ni": "8 Ga (4 at 2.48 and 4 at 2.49 Å) [cube]", "Ga1": "5 Ga (1 at 2.45 and 4 at 2.61 Å) and 4 Pr at 3.16 Å", "Ga2": "5 Ga (1 at 2.45 and 4 at 2.60 Å) and 4 Pr at 3.37 Å", "Ga3": "2 Ni at 2.48 and 2.49 Å, 7 Ga (1 at 2.55, 2 at 2.61 and 4 at 3.02 Å) and 2 Pr at 3.25 and 3.26 Å", "Ga4": "10 Ga (3 at 2.52 to 2.60 and 7 at 3.01 to 3.14 Å) and 1 Pr at 3.22 Å"}, "shortest_distances_of_other_pairs_Å": {"Pr–Ni": 3.73}, "lowest_mixture_of_other_formulas": [{"formula": "PrNiGa6", "space_group": "P4/mmm", "share_of_atoms": 0.533, "formation_energy_eV_per_atom": -0.482, "structure_is_by_analogy": true}, {"formula": "PrGa6", "space_group": "P4/nbm", "share_of_atoms": 0.467, "formation_energy_eV_per_atom": -0.387, "structure_is_from": "the Materials Project"}], "energy_above_that_mixture_meV_per_atom": -8}, "structure": {"origin_choice": 2, "cell": {"a": 6.031, "c": 15.35}, "sites": [["Pr", "4h", 0.75, 0.25, 0.2433], ["Ni", "2c", 0.75, 0.25, 0], ["Ga", "4g", 0.25, 0.25, 0.1815], ["Ga", "4g", 0.25, 0.25, 0.3413], ["Ga", "8m", 0.0003, 0.9997, 0.0829], ["Ga", "8m", 0.0738, 0.9262, 0.5709]], "relaxed_in": "r²SCAN", "before_relaxation": {"source": "a calculated one from the Materials Project", "space_group": "P4/nbm", "origin_choice": 2, "cell": {"a": 6.048, "c": 15.682}, "sites": [["Pr", "4h", 0.75, 0.25, 0.2467], ["Ni", "2c", 0.75, 0.25, 0], ["Ga", "4g", 0.25, 0.25, 0.1827], ["Ga", "4g", 0.25, 0.25, 0.3397], ["Ga", "8m", 0.0009, 0.9991, 0.0833], ["Ga", "8m", 0.0727, 0.9273, 0.5722]]}}, "notes_on_the_results": {"notes": ["The relaxed crystal is itself among the listed phases, one from the Materials Project, and the Materials Project or the COD lists a sample in its space group.", "No lower state came from starting with parallel or opposed spins."]}, "run_times": {"relaxation_and_ground_state": ["The learned potential PET-OMat, first guess at the structure, which DFT may not use (30 atoms): 7 s on 4 vCPUs (AMD EPYC).", "Our DFT code, r²SCAN single point, 3 runs (30 atoms): from 22 s (64 k-points, light settings) to 48 s (64 k-points, spin-polarised, light settings) on 4 vCPUs, summing to 1.9 min.", "Our DFT code, r²SCAN single point, 5 runs: from 24 s (30 atoms, 64 k-points, spin-polarised, light settings) to 57 s (60 atoms, 32 k-points, spin-polarised, light settings) on 16 vCPUs, summing to 3.5 min.", "Our DFT code, r²SCAN relaxation (30 atoms, 72 k-points, 6 steps): 4 s on one H100 GPU.", "Our DFT code, r²SCAN single point with band energies (30 atoms, 100 k-points, bands at 63 k-points): 65 s on 16 vCPUs (AMD EPYC).", "Together these used 81 vCPU-minutes and 4 s of an H100."]}}